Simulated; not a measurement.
{"formula": "AgV2S4", "space_group": "P3m1", "property": "band gap", "method": {"name": "HSE06, without phonons or spin–orbit coupling", "program": "dft", "known_error": "In our tests HSE06 left no gap in two magnets that are measured to have one of about 1 eV or more."}, "notes": ["The calculation keeps the crystal's symmetry, so it could miss a gap that needs orbitals or charges to order, or atoms to pair.", "The remaining notes are on the crystal's structure and ground state.", "Without a U, r²SCAN+rVV10 can turn an insulating sulfide or selenide with moments into a metal, as r²SCAN did GaV₄S₈ in our tests, though most such metals had no gap in HSE06 either.", "r²SCAN+rVV10 can give a metal moments that are too large, or that the real one lacks, and can choose the wrong order."], "caution": "The crystal's structure or ground state is in some doubt; see the notes after the results.", "structure": {"cell": {"a": 3.227, "c": 13.176}, "sites": [["Ag", "1a", 0, 0, 0], ["V", "1a", 0, 0, 0.2622], ["V", "1b", "1/3", "2/3", 0.7069], ["S", "1a", 0, 0, 0.5989], ["S", "1a", 0, 0, 0.8168], ["S", "1b", "1/3", "2/3", 0.15], ["S", "1b", "1/3", "2/3", 0.3702]], "relaxed_in": "r²SCAN+rVV10", "starting_structure": "a calculated one, made by putting other elements into a structure from the Materials Project or the Crystallography Open Database and relaxing it with the learned potential PET-OMat"}, "values": {"band_gap_eV": 0.0, "sizes_of_the_largest_moments_within_atomic_spheres_μB": {"V": 1.18}}, "ground_state": {"method": "r²SCAN+rVV10", "program": "dft", "energy_above_hull_meV_per_atom": 36, "band_gap_eV": 0.0, "magnetic_order": "antiferromagnetic"}, "notes_on_the_results": {"notes": ["The remaining notes are on the crystal's structure and ground state.", "In its magnetic order, a distortion strains the crystal by up to 0.6% and shifts atoms by up to 0.05 Å, which is averaged out in the structure that is given."]}, "run_times": {"this_property": ["HSE06 single point with band energies, 2 runs (14 atoms, 70 k-points, bands at 9 k-points, spin-polarised): 77 to 89 s each on 16 vCPUs (AMD EPYC).", "PBEsol+U single point, 6 runs (14 atoms, 15 k-points, spin-polarised): 6 to 16 s each on 4 vCPUs (AMD EPYC), summing to 65 s.", "PBEsol+U search for the lowest filling of the orbitals (14 atoms, 15 k-points, spin-polarised, light settings): 2.2 min on 4 vCPUs (AMD EPYC).", "Together these used 58 vCPU-minutes."]}}